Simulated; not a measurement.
{"formula": "Ag3HfF7", "space_group": "Cm", "property": "Seebeck coefficient against doping and temperature", "of": {"carriers": "electrons"}, "method": {"name": "Boltzmann equation at a constant relaxation time, on HSE06's bands with spin–orbit coupling, as our own script fitted them to its levels and r²SCAN's", "program": "The DFT code and BoltzTraP2 26.3.1", "known_error": "In our only tests with gaps over 1 eV in r²SCAN, on three oxides and TiCoSb, whose gaps reach 2.2 eV, it fell short of all 14 measured coefficients, typically by a third."}, "notes": ["BoltzTraP2 interpolated the bands from 150 k-points that symmetry leaves distinct, and misses further points near the edges by about 1 meV.", "Each mass is that of one parabolic band with as many electrons and the same conductivity or Seebeck coefficient.", "The values without an axis are for grains of all orientations side by side. In so low a symmetry the axes are the conductivity's principal ones, which are found anew at each doping and temperature.", "While one sign of carrier conducts, the coefficient depends on how the relaxation time changes with energy, and not on its length. The second set of values has scattering in proportion to the density of states, which in doped crystals missed measurements by more, nearly always falling short, and sometimes had the wrong sign.", "The highest power factor is sought among the dopings of 10¹⁷ to 10²¹ per cm³ that give the coefficient the carriers' own sign, and leave the Fermi level within 0.5 eV of the gap.", "Doping only moves the Fermi level in the static crystal's bands, which is crude at 10²¹ per cm³. Phonon drag and polarons are left out, and whether the crystal can be so doped or so heated isn't calculated.", "The remaining notes are on the crystal's structure and ground state.", "r²SCAN puts Cu's and Ag's filled d levels too high, so such a compound's gap is typically 1 to 2 eV too narrow, and can close."], "structure": {"cell": {"a": 7.723, "b": 7.587, "c": 6.26, "beta": 119.99}, "sites": [["Ag", "2a", 0, 0, 0], ["Ag", "4b", 0.0086, 0.2142, 0.6043], ["Hf", "2a", 0.5547, 0, 0.1056], ["F", "2a", 0.3402, 0, 0.2049], ["F", "2a", 0.6288, 0, 0.8291], ["F", "2a", 0.8664, 0, 0.2779], ["F", "4b", 0.1432, 0.2883, 0.3343], ["F", "4b", 0.364, 0.1878, 0.8619]], "relaxed_in": "r²SCAN", "starting_structure": "a calculated one from the Alexandria database"}, "values": {"net_doping_per_cm3": [1e+18, 1e+19, 1e+20, 1e+21], "seebeck_coefficient_microvolt_per_K": {"300 K": [-441, -248, -88, -21], "600 K": [-531, -334, -153, -42], "900 K": [-584, -387, -198, -61]}, "seebeck_coefficient_with_scattering_by_density_of_states_microvolt_per_K": {"300 K": [-392, -203, -59, -8], "600 K": [-482, -287, -112, -17], "900 K": [-534, -337, -152, -26]}, "seebeck_coefficient_by_axis_microvolt_per_K": {"best conducting": {"300 K": [-441, -247, -88, -21], "600 K": [-530, -334, -152, -42], "900 K": [-584, -387, -198, -62]}, "second": {"300 K": [-442, -248, -89, -22], "600 K": [-532, -336, -154, -44], "900 K": [-586, -389, -200, -65]}, "third": {"300 K": [-441, -247, -88, -20], "600 K": [-530, -334, -152, -39], "900 K": [-583, -385, -196, -56]}}, "conductivity_over_relaxation_time_1e18_per_ohm_m_s": {"300 K": [0.042, 0.42, 4.1, 34], "600 K": [0.041, 0.41, 4.0, 33], "900 K": [0.04, 0.39, 3.9, 33]}, "conductivity_over_relaxation_time_by_axis_1e18_per_ohm_m_s": {"best conducting": {"300 K": [0.049, 0.49, 4.8, 39], "600 K": [0.048, 0.48, 4.7, 39], "900 K": [0.046, 0.46, 4.5, 38]}, "second": {"300 K": [0.04, 0.4, 4.0, 34], "600 K": [0.04, 0.4, 3.9, 34], "900 K": [0.039, 0.39, 3.8, 34]}, "third": {"300 K": [0.036, 0.36, 3.5, 28], "600 K": [0.035, 0.35, 3.4, 27], "900 K": [0.034, 0.34, 3.3, 27]}}, "fermi_level_above_the_conduction_band_bottom_eV": {"300 K": [-0.07, 0.0, 0.11, 0.49], "600 K": [-0.19, -0.07, 0.09, 0.48], "900 K": [-0.33, -0.15, 0.06, 0.48]}, "conductivity_mass_in_electron_masses": {"300 K": [0.67, 0.67, 0.69, 0.83], "600 K": [0.69, 0.69, 0.71, 0.84], "900 K": [0.71, 0.71, 0.73, 0.86]}, "seebeck_mass_in_electron_masses": {"300 K": [0.67, 0.67, 0.67, 0.7], "600 K": [0.67, 0.67, 0.67, 0.7], "900 K": [0.67, 0.68, 0.68, 0.69]}, "highest_power_factor_over_relaxation_time_1e10_W_per_m_K2_s": {"300 K": 3.4, "600 K": 9.4, "900 K": 17}, "doping_at_that_power_factor_per_cm3": {"300 K": 5e+19, "600 K": 1e+20, "900 K": 2e+20}, "seebeck_coefficient_at_that_power_factor_microvolt_per_K": {"300 K": -131, "600 K": -135, "900 K": -138}, "gap_of_these_bands_eV": 3.39}, "ground_state": {"method": "r²SCAN", "program": "dft", "energy_above_hull_meV_per_atom": 14, "magnetic_order": "none"}, "notes_on_the_results": {"notes": ["The bands are r²SCAN's, corrected by a fit to HSE06's own levels at 40 k-points. Near the edges the fit misses a point that is left out of it by about 6 meV, on average.", "The bands have a gap of 3.39 eV, against a gap of 1.94 eV in r²SCAN with spin–orbit coupling.", "Within 0.3 eV of their bottom, the conduction bands have minima at Γ (one valley)."]}, "run_times": {"this_property": ["r²SCAN+SOC single point with band energies, 4 runs (11 atoms, 60 k-points): from 9 s (bands at 35 k-points) to 24 s (bands at 10 k-points) on 16 vCPUs, summing to 80 s.", "Gaussian-process model of a hybrid's correction to the bands, 3 runs: 1 to 2 s each on 4 vCPUs (AMD EPYC), summing to 4 s.", "HSE06+SOC single point with band energies, 2 runs (11 atoms, 3×3×3 k-mesh, light settings): 3.1 min (bands at 12 k-points) and 3.9 min (bands at 18 k-points) on 16 vCPUs (Intel Xeon).", "BoltzTraP2, band interpolation and Boltzmann transport (11 atoms, 24 bands, 150 irreducible k-points): 9 s on 4 vCPUs (AMD EPYC).", "BoltzTraP2, band interpolation and search for valleys (11 atoms, 24 bands, 150 irreducible k-points): 3 s on 4 vCPUs (AMD EPYC).", "Together these used 2.2 vCPU-hours."]}}